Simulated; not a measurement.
{"formula": "K3CaIrO6", "space_group": "R-3c", "property": "relaxed structure and formation energy", "method": {"name": "r²SCAN", "program": "Our DFT code, and our DFT code for spin–orbit coupling, in r²SCAN's locally collinear form", "known_error": "On oxides and halides in our tests, it missed measured formation enthalpies by 0.07 eV per atom and volumes by 1% on average. Its competing phases and elements may have used any of our builds. Put on one zero, their energies agreed within 0.13 meV per atom in nine of ten, but about one magnetic run in fifty ended in another state."}, "notes": ["A learned potential took the relaxation's first steps, and DFT finished it. No distortion of lower symmetry was looked for, except any that an order of spins or orbitals brings, so the crystal may be unstable against one.", "The values with spin–orbit coupling rest on a further run, with no atom moved and the spins started along c. All the others leave it out. In our tests on six compounds, our DFT code and VASP differed by 0.01 eV per atom on average in the coupling's effect on the formation energy.", "The hull is built from a list of measured and predicted phases of these elements, in the same method. Most of those were relaxed by a learned potential and then loosely by DFT, which in a few left the potential's cell as it was.", "In our tests the cohesive energies of 22 transition metals missed by 0.4 eV per atom on average, and a compound carries its elements' errors in proportion.", "The states at the Fermi level are averaged over about 0.1 eV.", "The formation energy is relative to bcc K, fcc Ca, fcc Ir and O₂ molecules.", "Our list of phases has no other structure of this formula, so none was compared.", "Without a U, r²SCAN can turn an insulating oxide or halide with moments into a metal.", "The magnetic orders were compared without spin–orbit coupling, which is strong on Ir, and can change which is lowest.", "r²SCAN can give a metal moments that are too large, or that the real one lacks, and can choose the wrong order."], "caution": "Some of these results are doubtful; see the notes after them.", "values": {"formation_energy_eV_per_atom": -1.642, "energy_above_hull_meV_per_atom": 26, "cohesive_energy_eV_per_atom": 4.26, "band_gap_eV": 0.0, "states_at_fermi_level_per_eV_per_atom": 0.64, "unenhanced_sommerfeld_coefficient_mJ_per_K2_per_mol_of_atoms": 1.51, "density_g_per_cm3": 4.18, "volume_Å3_per_atom": 16.08, "magnetic_order": "ferromagnetic", "kind_of_order_is_decided_in_this_method": true, "net_moment_μB_per_formula_unit": 2.0, "formation_energy_with_spin_orbit_eV_per_atom": -1.652, "band_gap_with_spin_orbit_eV": 0.0, "states_at_fermi_level_with_spin_orbit_per_eV_per_atom": 0.58, "dimensions_of_bonding": 3, "is_polar": false, "nearest_neighbours_Å": {"Ir–O": 1.91, "Ca–O": 2.32, "K–O": 2.76}, "neighbours": {"K": "8 O at 2.76 to 2.90 Å", "Ca": "6 O at 2.32 Å [distorted CaO₆ trigonal prism]", "Ir": "6 O at 1.91 Å [IrO₆ octahedron]", "O": "1 Ir at 1.91 Å, 1 Ca at 2.32 Å and 4 K at 2.76 to 2.90 Å"}, "shortest_distances_of_other_pairs_Å": {"Ca–Ir": 2.9, "K–Ir": 3.44, "K–Ca": 3.69, "K–K": 3.82}, "lowest_mixture_of_other_formulas": [{"formula": "K3IrO5", "space_group": "C2/m", "share_of_atoms": 0.818, "formation_energy_eV_per_atom": -1.322, "structure_is_from": "our own calculations"}, {"formula": "CaO", "space_group": "Fm-3m", "share_of_atoms": 0.182, "formation_energy_eV_per_atom": -3.219, "structure_is_from": "the Materials Project"}], "energy_above_that_mixture_meV_per_atom": 26}, "structure": {"cell": {"a": 10.276, "c": 11.603}, "sites": [["K", "18e", 0.3595, 0, 0.25], ["Ca", "6a", 0, 0, 0.25], ["Ir", "6b", 0, 0, 0], ["O", "36f", 0.0159, 0.1559, 0.4008]], "relaxed_in": "r²SCAN", "before_relaxation": {"source": "a guess, made by putting other elements into another crystal's structure, and relaxing or resizing it with learned potentials", "space_group": "R-3c", "cell": {"a": 10.291, "c": 11.541}, "sites": [["K", "18e", 0.3598, 0, 0.25], ["Ca", "6a", 0, 0, 0.25], ["Ir", "6b", 0, 0, 0], ["O", "36f", 0.0177, 0.1574, 0.4007]]}}, "notes_on_the_results": {"notes": ["Through its 6 O, Ca shares faces with 2 Ir. Through its 6 O, Ir shares faces with 2 Ca. That count leaves out K.", "The relaxed crystal is itself among the listed phases, one built by analogy with a form of K₃NaIrO₆.", "The Ir ions lie on a symmetry axis and, by a rough count from the net moment, may have their d level partly filled. Uniform strains that split it led to no clearly lower state, but no run started from a Jahn–Teller distortion that alternates from ion to ion. So r²SCAN could have missed a gap that needs such a distortion, or an order of the orbitals or charges.", "With spin–orbit coupling, Ir's spin density can point many ways within each atom, and r²SCAN has no unique form for that. The run with it takes the locally collinear form, which follows the spin's direction at each point. The gap and Ir's spin can depend strongly on that choice, and on the code. The projected form, which is our DFT code's default and takes only the spin along one axis, tends to give narrower gaps, and the multicollinear form wider ones. None is known to be the most accurate. We haven't tested this form's energies or densities of states against another code."]}, "run_times": {"relaxation_and_ground_state": ["The learned potential PET-MAD, first guess at the structure, which DFT may not use (22 atoms): 12 s on 4 vCPUs (AMD EPYC).", "Our DFT code, r²SCAN single point, 4 runs (22 atoms): from 13 s (54 k-points, light settings) to 33 s (32 k-points, spin-polarised) on 4 vCPUs (Intel Xeon), summing to 1.7 min.", "Our DFT code, r²SCAN single point, 13 runs (spin-polarised): from 6 s (22 atoms, 54 k-points, light settings) to 10 min (88 atoms, 128 k-points) on 16 vCPUs, summing to 22 min.", "Our DFT code, r²SCAN relaxation, 4 runs (spin-polarised): from 21 s (22 atoms, 128 k-points, 6 steps) to 7.6 min (88 atoms, 128 k-points, 8 steps) on 16 vCPUs, summing to 14 min.", "Our DFT code, r²SCAN single point with band energies, 2 runs (22 atoms, 8×8×8 k-mesh, spin-polarised): 25 s (bands at 49 k-points) and 54 s (bands at 100 k-points) on 16 vCPUs.", "Our DFT code, r²SCAN single point (22 atoms, 54 k-points, with the density of states on a finer mesh, spin-polarised): 40 s on 16 vCPUs (Intel Xeon).", "Our DFT code, r²SCAN+SOC single point (22 atoms, 54 k-points, with the density of states on a finer mesh): 4.5 min on 16 vCPUs (Intel Xeon).", "Together these used 12 vCPU-hours."]}}